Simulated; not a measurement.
{"formula": "ScSnTe3", "space_group": "P2_1/m", "property": "electric field gradients and quadrupole couplings", "method": {"name": "r²SCAN+rVV10", "program": "dft", "known_error": "In our tests on 74 crystals, 83 quadrupole couplings of various elements lay typically 10% from the measured ones, and within 25% four times in five, though small ones can be far off."}, "notes": ["The gradients are for atoms at rest. Vzz is the tensor's principal value of largest size. A coupling is the size of eQVzz/h, for the isotope's tabulated quadrupole moment Q (Stone, IAEA, INDC(NDS)-0833, 2021). A site's number counts its element's sites in the structure's order.", "Spin–orbit coupling is left out, which can move the gradients at and beside Sn and Te. In our tests it moved some heavy elements' by next to nothing, and Bi's in Bi₂Se₃ by over half."], "caution": "Some of these results are doubtful; see the notes after them.", "structure": {"cell": {"a": 7.439, "b": 4.144, "c": 10.272, "beta": 90.45}, "sites": [["Sc", "2e", 0.0728, 0.25, 0.3272], ["Sn", "2e", 0.4257, 0.25, 0.705], ["Te", "2e", 0.0805, 0.25, 0.8332], ["Te", "2e", 0.3828, 0.25, 0.1545], ["Te", "2e", 0.7593, 0.25, 0.5022]], "relaxed_in": "r²SCAN+rVV10", "starting_structure": "a calculated one from the Alexandria database"}, "values": {"sites": {"Sc": {"Vzz_1e21_V_per_m2": 0.29, "asymmetry": 0.13, "Vzz_axis": "towards a neighbouring Te", "isotope": "45Sc", "quadrupole_coupling_size_MHz": 1.54, "highest_NQR_line_MHz": 0.329}, "Sn": {"Vzz_1e21_V_per_m2": 3.86, "asymmetry": 0.06}, "Te1": {"Vzz_1e21_V_per_m2": 34.2, "asymmetry": 0.05}, "Te2": {"Vzz_1e21_V_per_m2": -34.9, "asymmetry": 0.22}, "Te3": {"Vzz_1e21_V_per_m2": 10.8, "asymmetry": 0.24}}}, "ground_state": {"method": "r²SCAN+rVV10", "program": "dft", "energy_above_hull_meV_per_atom": 49, "magnetic_order": "none"}, "notes_on_the_results": {"notes": ["At Sn, Te1, Te2 and Te3, a coarser mesh of k-points may change the gradient by up to a quarter, or by 0.04 × 10²¹ V/m² where it is small."]}, "run_times": {"this_property": ["r²SCAN+rVV10 single point with electric field gradients, 2 runs (10 atoms): 29 s (600 k-points) and 43 s (1,260 k-points) on 16 vCPUs (AMD EPYC)."]}}